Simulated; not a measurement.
{"material": "amorphous SiO₂/largely crystalline HfO₂ with an oxide layer of 75% Po and 25% Ta", "family": "dipole layers between amorphous silica and largely crystalline hafnia", "design": {"dopant": "Po", "codopant": "Ta", "share": 25}, "added_cations_1e14_per_cm2": {"Po": 5.44, "Ta": 1.81}, "method": "Learned potentials made this structure. NEP89 quenched the two films, and PET-MAD relaxed them, and then, with every mass set to 25 u, melted the middle of the stack at 5000 K, held it at 3200 K for 4.5 ps, cooled it to 1400 K in 9 ps and then to 100 K, and relaxed it. r²SCAN at 500 eV (PAW, Γ point, dipole correction) then relaxed it for up to 12 steps, towards 0.12 eV/Å. Atoms tagged 0 stayed where the potentials put them, and those tagged 2 moved as one body. The undoped stacks' and crystalline oxides' values were calculated beforehand in the DFT code, with the same PAW files. A threshold shift is the vacuum step of a blank, which is the same stack with a layer of HfO₂, less this stack's.", "check_against_measurements": "This method missed its check: for six elements, differences between mean shifts were 0.32 V off, where 0.25 was allowed and predicting no change gives 0.44. That supports a large change's direction, and not its size. The other quantities are unchecked. No measured shift was compared for Po.", "limits": "There is no silicon channel, gate metal or fixed charge, and the layer was put at the interface by hand. The potentials have no explicit long-range electrostatics. PET-MAD's energies favour large dipoles more than r²SCAN's do, so it probably exaggerates differences between layers. The slab's free faces can set its gap. The melt's height is fixed by an assumed volume for each oxide, which the added thickness mostly repeats.", "note": "This is one small glass. Its step scatters from glass to glass by 0.6 to 1.2 V, depending on the layer, so only the mean of many is a prediction. A state's shares are as the DFT code divides it among the atoms, and another division would give other shares.", "zero_of_the_shifts": "The blank only adds HfO₂ to HfO₂, which should shift nothing, yet its vacuum step lies 0.26 ± 0.05 V from that of the stack with no layer, for an unknown cause. So the zero of these shifts is unsure by about that much, and those from the blank were mostly more negative than the measured ones.", "threshold_shift_of_all_cells_V": {"mean": -0.857, "standard_error": 0.063, "cells": 126, "mean_from_the_stack_with_no_layer": -0.587}, "r2SCAN": {"vacuum_step_hafnia_less_silica_eV": -0.643, "slab_gap_eV": 3.089, "highest_filled_state_shares": {"Si": 0.0, "O": 0.95, "Hf": 0.04, "Po": 0.0, "Ta": 0.0}, "lowest_empty_state_shares": {"Si": 0.0, "O": 0.5, "Hf": 0.1, "Po": 0.39, "Ta": 0.0}, "threshold_shift_V": -0.836, "largest_force_left_eV_per_angstrom": 0.069, "dopants": {"Po": {"effective_coordination_number": 3.88, "oxygen_bond_angstrom": 2.106, "share_of_its_oxygens_on_Si": 0.42, "share_of_its_oxygens_on_Hf": 0.58}, "Ta": {"effective_coordination_number": 4.79, "oxygen_bond_angstrom": 1.923, "share_of_its_oxygens_on_Si": 0.3, "share_of_its_oxygens_on_Hf": 0.7}}, "Si_O_Si_bridges": 38, "oxygens_on_one_Si": 20, "O_O_bonds": 0}, "structure_from_the_learned_potentials": {"cell_angstrom": [10.5, 10.5, 30.0], "elements": "Si O Si O O O O O O Si O O Si O O O Si O O O Si O O O Si O O O O O Si O Si Si Si Si Si Si O O O O O Si Si O O O Si O O Si O Si Si O O Si O Si O O O O Si O O O O O Si O O Hf O O O O O O O O Hf Hf O Hf O O Hf O O O O O O O O O Hf Hf Hf Hf Hf Hf Hf O Hf O O O O O Hf Hf Hf Hf O O O Hf O O O Hf O O O Hf O O O O O Hf Hf O O O O Hf O Hf O O Po O O O O O Ta O Po O Po O O O O O O Po O Ta Po O O O Po", "tags": "0010100110000100011111110000010100001110001101101101011001100100011011102112212211121121212121122212121112211112112122112222112222121221121212211111111111111111111111111", "positions_angstrom": [[4.132, 8.754, 6.141], [2.688, 8.373, 5.439], [2.322, 0.12, 12.402], [7.721, 10.191, 6.502], [7.902, 7.468, 10.19], [3.812, 10.216, 6.749], [1.936, 1.716, 6.259], [6.138, 8.198, 15.872], [7.059, 2.754, 13.967], [5.612, 3.394, 6.853], [0.353, 2.418, 8.349], [10.269, 0.332, 6.855], [8.254, 7.881, 8.676], [9.495, 2.963, 10.566], [8.756, 3.938, 8.111], [3.432, 5.638, 8.559], [9.342, 2.672, 8.943], [2.278, 0.889, 10.974], [8.504, 6.706, 15.406], [4.284, 2.506, 10.434], [4.288, 8.958, 10.9], [5.982, 4.414, 10.952], [5.442, 1.36, 17.544], [4.379, 10.342, 15.876], [0.407, 1.832, 6.811], [3.043, 1.366, 8.529], [9.001, 9.326, 8.659], [4.945, 4.82, 6.43], [0.233, 7.231, 5.76], [4.543, 10.343, 10.094], [9.237, 6.753, 6.199], [3.462, 7.924, 9.984], [8.638, 3.799, 6.484], [2.546, 6.866, 9.184], [3.883, 5.871, 7.004], [1.753, 7.31, 6.286], [4.409, 0.096, 17.507], [7.853, 4.028, 17.944], [6.771, 1.904, 10.62], [9.83, 2.774, 5.984], [2.514, 5.866, 6.109], [5.71, 3.415, 8.457], [10.089, 2.799, 13.287], [0.172, 3.007, 14.842], [7.04, 8.724, 6.283], [0.644, 4.674, 11.874], [0.923, 9.926, 12.685], [8.46, 1.379, 8.465], [5.764, 3.081, 10.08], [8.564, 4.756, 12.282], [4.424, 7.41, 7.029], [1.153, 6.209, 11.786], [5.634, 8.903, 5.479], [7.233, 8.145, 11.53], [9.816, 3.776, 11.982], [9.16, 6.843, 7.822], [8.917, 5.226, 5.771], [3.546, 1.145, 10.016], [2.517, 6.442, 12.641], [3.354, 1.25, 6.96], [6.888, 8.104, 7.805], [1.792, 3.203, 14.799], [7.098, 3.296, 6.188], [4.581, 2.198, 6.449], [8.854, 0.055, 7.615], [10.272, 1.731, 15.781], [5.291, 5.795, 13.516], [1.863, 7.658, 7.906], [5.596, 8.131, 11.347], [3.46, 9.412, 12.242], [3.142, 2.638, 14.091], [8.114, 7.74, 5.536], [9.172, 1.526, 24.507], [3.36, 5.363, 17.176], [1.817, 8.815, 18.849], [6.363, 1.524, 24.557], [9.173, 5.029, 24.504], [10.351, 6.974, 19.862], [1.433, 3.275, 22.745], [3.928, 8.525, 24.508], [6.025, 0.434, 13.667], [2.486, 1.391, 20.801], [3.33, 10.169, 20.172], [10.467, 10.273, 24.133], [10.073, 0.138, 18.343], [10.261, 6.113, 16.468], [3.923, 1.531, 24.503], [4.506, 3.264, 19.932], [7.8, 1.526, 23.034], [8.208, 8.686, 20.721], [3.964, 6.774, 22.548], [6.281, 6.69, 19.626], [9.179, 8.527, 24.507], [8.605, 5.463, 17.908], [2.723, 3.683, 17.981], [3.92, 5.029, 24.508], [6.362, 5.024, 24.558], [3.958, 3.282, 22.548], [8.109, 8.61, 16.079], [5.217, 6.776, 24.134], [8.383, 6.89, 19.744], [2.552, 5.027, 23.032], [8.889, 0.072, 20.248], [1.751, 6.913, 19.732], [5.615, 7.4, 17.758], [6.683, 3.276, 22.744], [10.47, 6.776, 24.129], [0.593, 4.085, 20.106], [7.671, 0.63, 18.746], [7.725, 1.714, 20.918], [7.562, 7.271, 12.857], [9.209, 3.274, 22.55], [8.836, 1.385, 17.144], [2.467, 3.195, 19.858], [7.8, 5.026, 23.033], [6.148, 1.882, 19.468], [9.212, 10.274, 22.55], [1.114, 5.026, 24.555], [7.684, 0.23, 16.015], [6.086, 1.68, 15.323], [1.113, 1.525, 24.561], [6.369, 8.527, 24.559], [6.686, 10.275, 22.741], [5.213, 3.276, 24.131], [7.711, 9.668, 11.688], [5.089, 0.492, 20.255], [6.688, 6.777, 22.747], [5.22, 10.274, 24.132], [1.436, 10.276, 22.745], [3.963, 10.272, 22.55], [10.062, 8.207, 17.056], [9.213, 6.777, 22.547], [8.337, 4.962, 20.799], [2.556, 8.527, 23.034], [2.549, 1.526, 23.034], [10.231, 1.562, 20.637], [2.733, 5.099, 20.804], [1.439, 6.778, 22.739], [2.996, 0.534, 18.213], [10.463, 3.274, 24.134], [2.707, 8.374, 20.94], [7.805, 8.526, 23.035], [1.12, 8.524, 24.556], [1.46, 6.143, 17.756], [4.218, 5.225, 11.925], [3.644, 7.412, 16.441], [1.416, 6.348, 10.181], [2.093, 9.078, 14.865], [4.346, 2.638, 15.156], [10.09, 4.326, 15.577], [9.514, 3.305, 20.538], [3.505, 3.58, 12.826], [4.146, 8.532, 14.835], [5.315, 5.529, 17.005], [4.98, 5.275, 20.514], [2.834, 1.144, 13.535], [9.021, 3.011, 18.626], [7.551, 3.008, 16.669], [3.862, 6.314, 18.962], [0.759, 6.827, 14.95], [7.624, 7.959, 17.972], [7.494, 1.143, 12.45], [9.513, 9.126, 14.592], [0.513, 8.395, 13.854], [1.045, 9.661, 17.225], [4.747, 9.218, 18.324], [0.093, 7.306, 12.317], [6.625, 3.894, 18.972], [7.437, 5.485, 13.86]]}, "structure_after_r2SCAN": {"cell_angstrom": [10.5, 10.5, 30.0], "elements": "Si O Si O O O O O O Si O O Si O O O Si O O O Si O O O Si O O O O O Si O Si Si Si Si Si Si O O O O O Si Si O O O Si O O Si O Si Si O O Si O Si O O O O Si O O O O O Si O O Hf O O O O O O O O Hf Hf O Hf O O Hf O O O O O O O O O Hf Hf Hf Hf Hf Hf Hf O Hf O O O O O Hf Hf Hf Hf O O O Hf O O O Hf O O O Hf O O O O O Hf Hf O O O O Hf O Hf O O Po O O O O O Ta O Po O Po O O O O O O Po O Ta Po O O O Po", "tags": "0010100110000100011111110000010100001110001101101101011001100100011011102112212211121121212121122212121112211112112122112222112222121221121212211111111111111111111111111", "positions_angstrom": [[4.132, 8.754, 6.141], [2.688, 8.373, 5.439], [2.12, -0.022, 12.33], [7.721, 10.191, 6.502], [7.852, 7.38, 10.144], [3.812, 10.216, 6.749], [1.936, 1.716, 6.259], [5.846, 7.74, 15.451], [6.834, 2.571, 13.774], [5.612, 3.394, 6.853], [0.353, 2.418, 8.349], [10.269, 0.332, 6.855], [8.254, 7.881, 8.676], [9.438, 2.852, 10.552], [8.756, 3.938, 8.111], [3.432, 5.638, 8.559], [9.342, 2.672, 8.943], [2.198, 0.847, 10.956], [8.172, 6.3, 15.125], [4.212, 2.519, 10.442], [4.238, 8.971, 10.899], [5.824, 4.406, 11.016], [5.135, 0.897, 17.166], [4.154, 9.893, 15.441], [0.407, 1.832, 6.811], [3.043, 1.366, 8.529], [9.001, 9.326, 8.659], [4.945, 4.82, 6.43], [0.233, 7.231, 5.76], [4.491, 10.356, 10.104], [9.237, 6.753, 6.199], [3.382, 7.919, 10.032], [8.638, 3.799, 6.484], [2.546, 6.866, 9.184], [3.883, 5.871, 7.004], [1.753, 7.31, 6.286], [4.113, -0.378, 17.064], [7.486, 3.628, 17.596], [6.718, 1.916, 10.549], [9.83, 2.774, 5.984], [2.514, 5.866, 6.109], [5.71, 3.415, 8.457], [10.08, 2.555, 13.152], [-0.016, 2.728, 14.754], [7.04, 8.724, 6.283], [0.62, 4.518, 11.762], [0.775, 9.66, 12.487], [8.46, 1.379, 8.465], [5.704, 3.09, 10.07], [8.567, 4.595, 12.31], [4.424, 7.41, 7.029], [0.976, 6.086, 11.606], [5.634, 8.903, 5.479], [7.174, 8.068, 11.464], [9.794, 3.632, 11.949], [9.16, 6.843, 7.822], [8.917, 5.226, 5.771], [3.483, 1.143, 10.029], [2.291, 6.432, 12.51], [3.354, 1.25, 6.96], [6.888, 8.104, 7.805], [1.596, 3.124, 14.835], [7.098, 3.296, 6.188], [4.581, 2.198, 6.449], [8.854, 0.055, 7.615], [10.112, 1.374, 15.567], [4.874, 5.769, 13.372], [1.863, 7.658, 7.906], [5.543, 8.147, 11.29], [3.368, 9.383, 12.224], [2.867, 2.463, 14.039], [8.114, 7.74, 5.536], [8.816, 1.049, 24.066], [3.12, 4.754, 16.684], [1.575, 8.309, 18.33], [6.007, 1.046, 24.117], [8.817, 4.551, 24.064], [10.063, 6.471, 19.28], [1.077, 2.798, 22.305], [3.572, 8.047, 24.068], [5.793, 0.315, 13.276], [2.148, 0.888, 20.351], [3.007, 9.678, 19.723], [10.111, 9.796, 23.693], [9.77, -0.283, 17.986], [9.98, 5.762, 16.253], [3.567, 1.054, 24.062], [4.191, 2.764, 19.569], [7.444, 1.048, 22.594], [7.89, 8.216, 20.313], [3.608, 6.297, 22.108], [5.973, 6.221, 19.226], [8.823, 8.049, 24.067], [8.225, 5.062, 17.558], [2.439, 3.18, 17.638], [3.564, 4.551, 24.068], [6.006, 4.547, 24.118], [3.602, 2.804, 22.108], [7.786, 8.244, 15.757], [4.861, 6.298, 23.693], [8.082, 6.406, 19.413], [2.196, 4.549, 22.592], [8.572, -0.403, 19.842], [1.492, 6.429, 19.261], [5.316, 6.895, 17.363], [6.327, 2.798, 22.304], [10.114, 6.298, 23.689], [0.273, 3.622, 19.682], [7.364, 0.185, 18.334], [7.396, 1.242, 20.494], [7.365, 7.104, 12.753], [8.853, 2.797, 22.11], [8.561, 0.99, 16.834], [2.15, 2.726, 19.496], [7.444, 4.548, 22.593], [5.81, 1.41, 19.088], [8.856, 9.796, 22.109], [0.758, 4.548, 24.115], [7.405, -0.114, 15.629], [5.821, 1.369, 15.061], [0.757, 1.047, 24.121], [6.013, 8.049, 24.119], [6.33, 9.797, 22.301], [4.857, 2.798, 23.691], [7.739, 9.552, 11.623], [4.767, -0.012, 19.813], [6.332, 6.299, 22.307], [4.864, 9.796, 23.692], [1.08, 9.798, 22.305], [3.607, 9.795, 22.11], [9.754, 7.817, 16.728], [8.857, 6.299, 22.107], [8.013, 4.495, 20.389], [2.2, 8.049, 22.594], [2.193, 1.048, 22.594], [9.904, 1.098, 20.224], [2.424, 4.645, 20.379], [1.083, 6.3, 22.299], [2.683, 0.053, 17.738], [10.107, 2.797, 23.694], [2.367, 7.888, 20.49], [7.449, 8.048, 22.595], [0.764, 8.046, 24.116], [1.256, 5.631, 17.285], [3.905, 5.02, 11.83], [3.409, 6.845, 16.032], [1.382, 6.204, 10.045], [1.821, 8.622, 14.702], [4.108, 2.454, 15.054], [9.714, 3.957, 15.423], [9.203, 2.837, 20.14], [3.215, 3.408, 12.782], [3.896, 8.001, 14.479], [5.094, 4.999, 16.607], [4.666, 4.779, 20.071], [2.423, 0.989, 13.555], [8.691, 2.617, 18.228], [7.184, 2.574, 16.351], [3.578, 5.779, 18.499], [0.339, 6.439, 14.606], [7.308, 7.561, 17.588], [7.404, 1.054, 12.312], [9.307, 8.85, 14.382], [0.264, 8.078, 13.612], [0.744, 9.276, 16.817], [4.432, 8.733, 17.867], [-0.186, 7.116, 11.994], [6.287, 3.453, 18.653], [7.162, 5.264, 13.63]]}, "run_times": ["melt and quench of 2 cells with the learned potential PET-MAD, 64 runs (169 atoms): 2,143 to 4,948 s each on 4 vCPUs (AMD EPYC, Intel Xeon).", "r²SCAN relaxation, 128 runs (169 atoms): 543 to 2,041 s each on 16 vCPUs (AMD EPYC, Intel Xeon).", "HSE06 single point, 4 runs (169 atoms): 779 to 1,603 s each on 16 vCPUs (AMD EPYC)."]}